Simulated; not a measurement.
{"material": "amorphous Si₈₂P₁₈ oxide", "nominal_atomic_percent": {"O": 67.64, "P": 5.83, "Si": 26.54}, "how_its_cells_were_made": "The learned potential PET-MAD-S 1.6 cooled 6 melts of about 102 atoms (starting temperature 4400 to 4500 K) at 98 to 99 K/ps, with its pressure corrected to DFT's, to 45% of their starting temperature, and then to 300 K in a few ps. VASP, in r²SCAN+rVV10 without spin, then relaxed each glass's atoms and volume at 0 K. Springs kept the hot anions from pairing. So fast a quench leaves more disorder than a real glass has, and the composition may really crystallise or unmix.", "cell": "Number 3 of 6. One cell's values scatter about the glass's.", "atoms_in_the_cell": {"O": 69, "P": 6, "Si": 27}, "structure": {"method": "A learned potential's quench, last relaxed in r²SCAN+rVV10 by our DFT code.", "cubic_cell_side_angstrom": 11.539, "positions_angstrom": {"O": [[4.54, 0.26, 4.45], [7.83, 4.23, 2.47], [11.07, 10.53, 4.34], [0.33, 11.52, 6.7], [0.28, 3.72, 10.18], [0.2, 7.7, 9.8], [4.84, 2.21, 9.32], [4.85, 9.63, 11.05], [2.93, 2.21, 5.22], [9.22, 8.22, 9.75], [2.88, 4.68, 3.93], [3.3, 0.03, 10.42], [4.12, 7.04, 3.68], [1.98, 7.57, 7.92], [9.95, 3.23, 3.58], [10.02, 5.78, 8.98], [9.63, 0.83, 7.71], [0.88, 3.22, 3.94], [8.37, 3.76, 6.82], [5.38, 4.96, 1.6], [4.76, 0.31, 1.92], [7.93, 9.65, 8.17], [8.09, 0.78, 9.77], [6.06, 7.4, 1.86], [8.45, 6.23, 4.47], [7.42, 5.07, 8.89], [11.41, 1.17, 3.16], [5.74, 2.62, 2.72], [10.0, 3.9, 0.92], [10.31, 9.02, 7.54], [10.79, 2.02, 5.49], [0.93, 5.1, 0.62], [4.19, 5.54, 5.95], [1.99, 11.33, 4.75], [10.4, 5.63, 2.46], [5.82, 3.5, 6.39], [3.6, 8.3, 1.41], [10.39, 10.73, 1.87], [0.19, 2.39, 7.9], [5.89, 9.99, 6.55], [5.05, 9.47, 3.24], [7.51, 1.73, 5.33], [10.25, 6.46, 11.5], [6.84, 11.32, 3.53], [1.96, 5.76, 9.79], [7.05, 2.89, 10.36], [5.9, 4.8, 4.14], [4.9, 6.96, 11.18], [3.66, 0.03, 6.79], [4.65, 2.39, 0.38], [9.51, 3.48, 8.86], [6.62, 6.12, 6.27], [7.84, 8.18, 5.96], [10.54, 1.38, 9.97], [4.43, 10.01, 8.72], [3.12, 2.38, 2.59], [1.02, 9.11, 5.93], [2.74, 3.5, 10.73], [5.87, 0.08, 9.99], [9.21, 0.51, 3.76], [9.85, 10.59, 9.49], [3.57, 8.94, 6.42], [7.15, 5.58, 11.42], [2.7, 8.21, 10.41], [8.95, 6.17, 6.98], [8.21, 10.74, 5.74], [2.13, 6.9, 5.35], [5.11, 4.54, 10.3], [6.86, 1.66, 7.86]], "P": [[9.44, 0.55, 9.26], [11.13, 2.42, 4.05], [8.04, 6.61, 5.82], [9.39, 9.29, 8.64], [10.46, 11.36, 3.17], [4.52, 10.84, 10.08]], "Si": [[4.72, 8.04, 2.57], [0.73, 10.58, 5.44], [7.45, 9.6, 6.59], [9.41, 4.31, 2.42], [1.54, 4.54, 10.74], [10.3, 6.97, 9.97], [5.9, 6.23, 0.71], [6.43, 1.61, 9.45], [11.04, 1.3, 6.96], [10.9, 2.86, 9.25], [4.53, 1.92, 1.87], [4.39, 10.14, 7.12], [2.56, 3.12, 3.91], [5.28, 11.06, 3.23], [1.72, 7.33, 9.48], [8.85, 4.85, 8.1], [6.74, 4.5, 10.23], [3.27, 0.61, 5.33], [5.67, 4.94, 5.72], [2.18, 8.1, 6.43], [10.88, 5.33, 0.9], [6.24, 4.16, 2.73], [7.19, 2.67, 6.66], [4.3, 3.13, 10.52], [3.33, 6.06, 4.68], [7.85, 0.33, 4.65], [3.98, 8.28, 11.37]]}}, "density": {"method": "The volume that VASP's r²SCAN+rVV10 gave after the learned potential's quench.", "known_error": "It was 4% from the measured density (root mean square) in 45 oxide glasses and dense films.", "g_per_cm3": 2.21}, "thermal_conductivity": {"method": "Calculated by the harmonic theory of Allen and Feldman, in r²SCAN+rVV10 without spin, by our plane-wave PAW DFT code. That relaxed the cell's atoms again at its volume, to 0.003 eV/Å, and found its force constants by perturbation theory, at 500 eV and Γ. They were interpolated to 4×4×4 wavevectors, with the long-ranged forces of the Born charges. A mode's diffusivity sums its couplings to the others by the heat flux, and we gave that sum's delta function a Gaussian's standard deviation of 1.5 meV, which is four spacings of the lower half of the modes. The modes have Bose–Einstein statistics, and the structure is frozen at every temperature. Anharmonicity, the long free paths of sound waves, any electrons' heat and a film's interfaces are left out.", "known_error": "It usually reads low, and it failed its check on films. For about 55 bulk oxide glasses at room temperature, it gave a median 0.8 of the measured value, and 0.65 to 1.1 for eight in ten. About a quarter of those were measured as diffusivities, which we multiplied by our own heat capacities. For 19 oxide and nitride films the median was 0.8 too, but that range was 0.5 to 1.6, and it predicted the changes between one laboratory's films no better than assuming none. In–Zn and In–Ga–Zn oxides read 0.45 to 0.75, and no oxide of Hf or Zr could be checked. Other temperatures are nearly unchecked, and the cold values can be much lower still, as Si₃N₄'s was at 100 K.", "at_300_k_w_per_m_k": 0.893, "along_x_y_and_z_at_300_k_w_per_m_k": [0.872, 1.03, 0.779], "by_temperature_w_per_m_k": {"100 K": 0.435, "150 K": 0.61, "200 K": 0.734, "250 K": 0.824, "300 K": 0.893, "400 K": 0.987, "500 K": 1.05, "600 K": 1.09}}, "dielectric_response": {"method": "Perturbation theory in r²SCAN+rVV10 by our DFT code, on a shifted 2×2×2 mesh, with the ions' part from the harmonic modes at Γ. One soft mode can dominate that part in a cell.", "known_error": "These weren't themselves checked against measurements. In 356 oxide cells both constants were a median 2% above those of a method in VASP, whose static constant erred by about 25% against measured oxides. That one was 1.6 to 1.8 times too high for five of nine films with much La or Zr, and only 0.4 to 0.6 of the four highest measured constants, those of Nb₂O₅, SrTa₂O₆, LaLuO₃ and a bismuth borate.", "electronic_dielectric_constant": 2.14, "static_dielectric_constant": 3.97, "mean_born_charges_e": {"O": -1.57, "P": 3.41, "Si": 3.25}}, "run_times": ["r²SCAN+rVV10 relaxation, perturbation theory with a field and Allen–Feldman sums in our DFT code (102 atoms): 475 s on 16 vCPUs (AMD EPYC)."]}